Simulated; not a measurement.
{"formula": "KAsSe2", "space_group": "Cc", "property": "band gap under pressure", "method": {"name": "r²SCAN+rVV10, from cells of slightly less and more volume with the shape and atoms relaxed, at 0 K", "program": "dft", "known_error": "In our tests of r²SCAN on nine mostly stiff crystals without moments, the gap's dE/d ln V was on average 1.0 eV from the measured one and its dE/dP 7 meV per GPa, though a soft crystal's error per GPa can be many times that."}, "notes": ["The remaining notes are on the crystal's structure and ground state.", "The gap in r²SCAN+rVV10 is typically 20 to 30% too narrow, by our tests."], "caution": "Some of these results are doubtful; see the notes after them.", "values": {"gap_slope_with_pressure_meV_per_GPa": -77.7, "gap_slope_with_log_volume_eV": 1.09, "least_direct_gap_slope_with_log_volume_eV": null, "hydrostatic_bulk_modulus_GPa": 14.1}, "structure": {"cell": {"a": 7.725, "b": 10.443, "c": 12.548, "beta": 106.95}, "sites": [["K", "4a", 0, 0.0304, 0], ["K", "4a", 0.205, 0.2778, 0.7652], ["As", "4a", 0.1005, 0.4086, 0.092], ["As", "4a", 0.2771, 0.1775, 0.3233], ["Se", "4a", 0.0565, 0.0242, 0.2613], ["Se", "4a", 0.106, 0.3786, 0.2885], ["Se", "4a", 0.3022, 0.2615, 0.0567], ["Se", "4a", 0.3045, 0.1973, 0.5234]], "relaxed_in": "r²SCAN+rVV10", "starting_structure": "a measured one from the Crystallography Open Database"}, "ground_state": {"method": "r²SCAN+rVV10", "program": "dft", "energy_above_hull_meV_per_atom": 0, "band_gap_eV": 1.77, "magnetic_order": "none"}, "notes_on_the_results": {"notes": ["With 2% less and more volume (steps of 0.02 in ln V), and the shape and atoms relaxed, the pressure changes by +0.30 and −0.27 GPa, which is a bulk modulus of 14.1 GPa. Each 1% of volume changes a by 0.31%, b by 0.47% and c by 0.31%, and the angles too.", "The r²SCAN+rVV10 gap changes by −23 meV when squeezed and by +21 meV when stretched, so dE/d ln V is 1.09 eV and dE/dP is −77.7 meV per GPa.", "The least direct gap changes by −25 meV when squeezed and by +9 meV when stretched. Those make no single slope. The squeezed side alone gives a dE/d ln V of 1.23 eV and the stretched side 0.46, and neither counts as a result."]}, "run_times": {"this_property": ["r²SCAN+rVV10 relaxation in a fixed cell, 7 runs (16 atoms, 75 k-points): from 48 s (5 steps) to 1.7 min (7 steps) on 16 vCPUs (Intel Xeon), summing to 7.8 min.", "r²SCAN+rVV10 single point with band energies, 3 runs (16 atoms, 24 k-points, bands at 50 k-points): 21 to 34 s each on 16 vCPUs (Intel Xeon), summing to 82 s.", "Together these used 2.5 vCPU-hours."]}}